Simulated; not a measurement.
{"defect": "interstitial Ga", "place": "5.0 Å into the amorphous Al₂O₃ from interface 2, amorphous In₃GaZn₂O₈ over amorphous Al₂O₃", "stack": "amorphous Al₂O₃ on amorphous In₃GaZn₂O₈", "series": ["interstitial Ga in a stack of amorphous Al₂O₃ on amorphous In₃GaZn₂O₈, by its depth at interface 2, amorphous In₃GaZn₂O₈ over amorphous Al₂O₃"], "model": "The clean cell has 270 atoms and is 11.0 × 11.0 Å in the plane. It repeats 15 Å of amorphous In₃GaZn₂O₈ and 12 Å of amorphous Al₂O₃, with no vacuum. The periodic stack has 15 Å of amorphous In₃GaZn₂O₈ and 12 Å of amorphous Al₂O₃, with two abrupt interfaces and no hydrogen. Both glasses were melted and quenched together, with walls to keep their cations from mixing, on the learned potential NEP89, and then annealed on the learned potential PET-MAD, while a restraint kept the layers from polarising along the normal. This one was chosen from 8 that r²SCAN relaxed, by their energies, gaps, built-in fields and odd coordinations. It was quenched as InGaZnO₄, and In then replaced half of the Ga, evenly in depth and on the sites with more neighbours. r²SCAN aged it by keeping whichever of 882 local disturbances lowered it, and relaxed its atoms and its period at a fixed area. The glass rearranged on that replacement, with atoms moving by up to 2.1 Å, so a site may have other neighbours than in the InGaZnO₄ stack. It is one model of many possible local structures.", "method": "Plane-wave PAW DFT in our DFT code, with waves that fade out about a cutoff of 510 eV and end at 561, the one k-point (¼, ¼, ¼) and 0.01 eV of Gaussian smearing. The meta-GGA r²SCAN and the screened hybrid HSE06 each relaxed all the atoms, at a fixed lattice. The learned potential PET-MAD, which knows no charge, relaxed 136 starts near this site and proposed 31 forms. Rough neutral single points, and then the relaxed states' orbitals, suggested which charges could be stable with the Fermi level between about -0.2 and 3.9 eV on HSE06's scale below. No charge past ±4 was tried, nor past ±2 in a cell that differs from the clean one only by an O atom or an added H. r²SCAN relaxed the likeliest forms, and some that were built by rule, with the charge +3, +2, +1 or 0. In each charge that it held, it also relaxed any new form among the lowest two that another learned potential found from those forms and 32 or more distortions. That search had two rounds, whose starts and forms are counted together, repeats included. The second had more and other distortions, and handed up to twice as many forms to r²SCAN. HSE06 relaxed the lowest of them and further starts, with the charge +3, +2 or +1. Each charge's lowest state was then solved again, in every functional, with a free spin and a search for lower electronic states. A charge counts only if it stays at the defect. Its periodic images are removed by this study's own solution of Komsa and Pasquarello's model, with a Gaussian charge and a fitted dipole between layers of calculated permittivity, lined up at the far atoms. As a check, HSE06 relaxed each state again in a cell of twice the area, without that search. A layer's band edges are calculated apart, in the same functional on a k-mesh, and lined up by the potential at its inner atoms. They are the bulk material's, and lack a thin layer's confinement, though a monolayer's are those of the lone sheet. A crystal's have r²SCAN's shift from spin–orbit coupling, which nothing else has, and a glass's lie in the tails of its bands. No energy has vibrations or temperature.", "known_errors": "Against 10 measured levels of dangling bonds at Si and SiC under SiO₂, HSE06 was 0.58 eV off on average (28% of the gap). That failed our check, as it did no better between like cases than predicting no change. On Si its +1/0 levels were on average 0.31 eV too low (28%), and its 0/−1 levels 0.13 eV too high (12%). On SiC those of a C adatom over a second-layer C, which may not be the measured centre, were 2.01 eV too high (62%). Against 46 measured levels of main-group defects in bulk crystals, placed in the middle of such stacks' channels, HSE06 gave a value for 43, and was 0.13 eV off on average (7% of the gap). That missed our marks, but beat predicting no change between like cases. Against 24 measured levels of transition metals placed likewise, HSE06 was 0.18 eV off on average (13% of the gap). That passed our check. Against 9 measured levels in insulators, which are less surely assigned, HSE06 gave a value for 7, and was 0.54 eV off on average (8% of the insulator's calculated gap), mostly too low. That missed our marks, but beat predicting no change between like cases. Against 36 measured valence offsets at insulators, HSE06 was 0.73 eV off on average (36% of their size), mostly too low. That missed our marks, but beat predicting no change between like cases. HSE06's isotropic hyperfine couplings were a median of 22% from 9 measured ones. That missed our marks, but beat predicting no change between like cases. A 4×4 k-mesh moved r²SCAN's formation energies of seven defects by up to 0.03 eV (about 1%) in a stack on Si that is 12 Å wide, and a Si vacancy's by 0.18 eV (about 5%) in one of 11 Å. The search for forms had one round unless the method says two, and it can miss a lower one, above all in a glass. After one round, a harder search put some charge over 0.1 eV lower in r²SCAN in 18 of 70 random defects, by 0.55 eV on average (19% of those formation energies) and up to 1.3. After two, a third round did so in 8 of 50 others, by 0.47 eV on average (23% of those formation energies) and up to 1.0. A state with fewer than two unpaired electrons had our DFT code's light search for lower electronic states, and its standard one lowered none of 180 such states. In 139 defects, VASP's r²SCAN levels on the same structures differed by 0.02 eV on average (0.8% of the first layer's HSE06 gap).", "notes": ["A cell of twice the area moves HSE06's energy of charge +2 by +0.17 eV, so the values aren't converged to better than that.", "The defect may have further levels in its own layer's wider gap, since a charge whose orbital lies in the bands of amorphous In₃GaZn₂O₈ can't be kept on it here.", "At a level outside the gap of amorphous In₃GaZn₂O₈, one of the two charges would in time give its carrier to those bands. It stays at the defect here, since this thin cell's gap is wider or its own atoms hold it.", "In the cell of twice the area, the stack rearranged far from the defect in charge +3, so that gives no check."], "conventions": "Edges, levels and orbitals count from each functional's own valence edge of amorphous In₃GaZn₂O₈, where that layer comes nearest to the defect. A formation energy has the Fermi level there, and exchanges atoms with α-Ga. A solid element has its r²SCAN structure, a dense k-mesh, and no spin unless it's Cr, Mn, Fe, Co or Ni. A hybrid's energy for a metal is a doubtful zero, as the program often warned there of an unstable state, and its search lowered Co and Ni by 0.1 to 0.3 eV an atom. Atoms keep their numbers in the clean stack. The near atoms' places count from the defect's centre, with z across the layers. Each is at its periodic image nearest that, so a bond may cross the cell's edge. An IAO charge is an atom's charge in our DFT code's intrinsic atomic orbitals. A distortion includes any shift of whole layers against each other, which so small a cell can exaggerate.", "band_edges_eV": {"HSE06": {"amorphous In₃GaZn₂O₈": {"valence": 0.0, "conduction": 2.26}, "amorphous Al₂O₃": {"valence": -0.26, "conduction": 5.18}}, "HISS": {"amorphous In₃GaZn₂O₈": {"valence": 0.0, "conduction": 3.19}, "amorphous Al₂O₃": {"valence": -0.35, "conduction": 6.16}}, "TASK": {"amorphous In₃GaZn₂O₈": {"valence": 0.0, "conduction": 2.07}, "amorphous Al₂O₃": {"valence": -0.38, "conduction": 5.74}}, "r²SCAN": {"amorphous In₃GaZn₂O₈": {"valence": 0.0, "conduction": 1.18}, "amorphous Al₂O₃": {"valence": -0.25, "conduction": 4.12}}}, "lowest held charges as the Fermi level rises through the gap of amorphous In₃GaZn₂O₈": {"HSE06": ["+3"], "HISS": ["+3"], "TASK": ["+3"], "r²SCAN": ["+3"]}, "charge_transition_levels": [{"charges": "+3/+2", "eV": {"HSE06": 3.99, "HISS": 4.64, "TASK": 3.23, "r²SCAN": 3.11}, "against amorphous In₃GaZn₂O₈": {"over the conduction edge": ["HSE06", "HISS", "TASK", "r²SCAN"]}, "in_HSE06": {"both_charges_can_be_the_lowest": false, "note": "The two charges differ in their bonds, so the distortion and any relaxation energy include that rebonding, which may have a barrier.", "from the edges of amorphous In₃GaZn₂O₈, eV": {"over_valence": 3.99, "under_conduction": -1.73}, "from the edges of amorphous Al₂O₃, eV": {"over_valence": 4.25, "under_conduction": 1.18}, "at the fixed atoms of charge +2": {"vertical_level_eV": 1.08, "relaxation_energy_eV": 2.92}}}, {"charges": "+3/+1", "eV": {"HSE06": 3.46, "HISS": 4.14, "TASK": 2.89, "r²SCAN": 2.57}, "against amorphous In₃GaZn₂O₈": {"over the conduction edge": ["HSE06", "HISS", "TASK", "r²SCAN"]}, "in_HSE06": {"both_charges_can_be_the_lowest": true, "note": "The two charges differ in their bonds, so the distortion and any relaxation energy include that rebonding, which may have a barrier.", "from the edges of amorphous In₃GaZn₂O₈, eV": {"over_valence": 3.46, "under_conduction": -1.2}, "from the edges of amorphous Al₂O₃, eV": {"over_valence": 3.72, "under_conduction": 1.71}}}, {"charges": "+2/+1", "eV": {"HSE06": 2.93, "HISS": 3.64, "TASK": 2.56, "r²SCAN": 2.03}, "against amorphous In₃GaZn₂O₈": {"over the conduction edge": ["HSE06", "HISS", "TASK", "r²SCAN"]}, "in_HSE06": {"both_charges_can_be_the_lowest": false, "mass_weighted_distortion_angstrom_root_u": 10.9, "note": "The two charges differ in their bonds, so the distortion and any relaxation energy include that rebonding, which may have a barrier.", "note_on_the_distortion": "Its largest move is In25's, about 6 Å from the defect, and may be a rearrangement of the stack's own. The atoms within 5 Å of the defect give 5.3 Å√u.", "from the edges of amorphous In₃GaZn₂O₈, eV": {"over_valence": 2.93, "under_conduction": -0.67}, "from the edges of amorphous Al₂O₃, eV": {"over_valence": 3.19, "under_conduction": 2.25}, "at the fixed atoms of charge +1": {"vertical_level_eV": 0.63, "relaxation_energy_eV": 2.3}, "eV in a cell of twice the area": 2.71}}], "U = E(q+1) + E(q−1) − 2E(q), in eV, by q": {"+2": {"HSE06": -1.06, "HISS": -1.0, "TASK": -0.67, "r²SCAN": -1.08}}, "charge_states": [{"charge": "+3", "formation_energy_eV": {"HSE06": -7.47, "HISS": -9.31, "r²SCAN": -4.91}, "in_HSE06": {"net_spin_moment_mu_B": 0, "atoms": [{"atom": "Ga271", "bonds_angstrom": {"O251": 1.821, "O212": 1.827, "O107": 1.84, "O220": 1.946}, "bond_angles_degrees": [86.6, 94.4, 99.2, 116.3, 124.2, 139.5], "iao_charge": 1.2}, {"atom": "Ga5", "bonds_angstrom": {"O121": 1.843, "O89": 1.867, "O135": 1.877, "O257": 1.89}, "bond_angles_degrees": [94.3, 103.7, 103.8, 107.3, 118.6, 124.0], "iao_charge": 1.1, "iao_charge_in_the_clean_stack": 1.07}, {"atom": "O96", "bonds_angstrom": {"Al143": 1.811, "In19": 2.045, "In9": 2.149}, "bond_angles_degrees": [94.9, 122.4, 133.0], "iao_charge": -0.88, "iao_charge_in_the_clean_stack": -0.83}, {"atom": "In25", "bonds_angstrom": {"O106": 2.045, "O117": 2.075, "O225": 2.079, "O122": 2.159, "O264": 2.269}, "iao_charge": 1.33, "iao_charge_in_the_clean_stack": 1.31}, {"atom": "O229", "bonds_angstrom": {"Al188": 1.808, "Al171": 1.85, "Al172": 1.939}, "bond_angles_degrees": [94.2, 98.4, 99.3], "iao_charge": -0.9, "iao_charge_in_the_clean_stack": -0.86}, {"atom": "Zn44", "bonds_angstrom": {"O138": 1.891, "O193": 1.893, "O74": 2.092, "O104": 2.167}, "bond_angles_degrees": [87.8, 88.2, 92.7, 107.5, 107.9, 154.4], "iao_charge": 1.51, "iao_charge_in_the_clean_stack": 1.52}, {"atom": "O264", "bonds_angstrom": {"Al178": 1.777, "In14": 2.134, "In25": 2.269}, "bond_angles_degrees": [94.2, 107.5, 112.6], "iao_charge": -0.9, "iao_charge_in_the_clean_stack": -1.0}, {"atom": "Zn46", "bonds_angstrom": {"O65": 1.995, "O114": 2.013, "O77": 2.108, "O92": 2.298}, "bond_angles_degrees": [84.8, 92.4, 96.4, 106.6, 128.9, 135.5], "iao_charge": 1.55, "iao_charge_in_the_clean_stack": 1.54}], "new_bonds_angstrom": {"In25–O264": 2.27, "Zn44–O104": 2.17, "Zn46–O77": 2.11, "O82–Al149": 2.26, "O107–Ga271": 1.84, "O124–Al144": 1.88, "O134–Al171": 2.05, "Al162–O239": 1.86, "Al167–O200": 2.2, "Al188–O229": 1.81, "Al190–O211": 1.89, "O212–Ga271": 1.83, "O220–Ga271": 1.95, "O251–Ga271": 1.82}, "broken_bonds_angstrom": {"Ga5–O96": 2.8, "In25–O229": 3.39, "Zn44–O264": 2.66, "Zn46–O136": 3.02, "O82–Al176": 3.0, "O89–Al143": 2.85, "O124–Al152": 2.88, "O124–Al155": 2.97, "Al145–O211": 2.87, "Al162–O212": 2.96, "Al165–O251": 2.85, "Al187–O249": 2.8}, "largest_move_of_a_host_atom_angstrom": {"within 5 Å": 1.07, "beyond": 0.76}, "included_correction_for_periodic_images_eV": 0.58, "near_atoms_angstrom": {"Ga271": [0.37, -0.08, 0.13], "O251": [-0.77, -0.54, 1.47], "O212": [0.12, 1.72, 0.35], "O220": [0.15, -1.02, -1.55], "O107": [2.18, -0.08, -0.23], "Al188": [1.84, -0.34, -2.19], "O228": [1.3, 1.54, -2.11], "O71": [-2.87, 0.56, -0.13], "O201": [1.39, -2.55, 0.56], "Al167": [0.5, -2.78, -0.92], "Al165": [-0.18, 2.19, 2.0], "Al156": [0.3, 2.73, -1.14], "Al159": [-2.62, -0.75, 1.23], "O234": [-1.09, -2.95, -0.2], "Al183": [-1.01, -0.89, -2.97], "O79": [-1.6, 2.55, -1.36], "Al144": [3.4, 0.62, 1.06], "O229": [1.45, -0.22, -3.95], "Al171": [0.77, 1.5, -3.99], "O92": [-1.46, -0.66, 4.42], "O122": [-1.07, -1.91, -4.37], "Al143": [-3.33, -0.06, 4.46], "Al172": [3.2, 0.3, -4.59], "In9": [-0.9, 1.09, 5.6], "O89": [-2.26, 2.56, 4.76], "Al178": [-2.81, -2.24, -4.75], "O114": [-1.38, -3.79, 5.2], "In25": [-0.4, -1.65, -6.41], "Zn46": [-1.59, -2.07, 6.23], "O96": [-2.89, 0.48, 6.13], "O106": [-1.5, 0.04, -6.76], "O264": [-2.4, -2.72, -6.41], "O225": [0.35, -3.59, -6.44], "Ga5": [-3.23, 3.27, 6.19], "O77": [-0.2, -2.93, 7.57], "O117": [0.8, -1.13, -8.02], "In14": [-2.01, -4.81, -6.58], "O135": [-3.48, 5.06, 5.72], "O65": [-3.11, -2.35, 7.5], "In19": [-3.68, -0.37, 7.81], "O257": [-5.07, 2.94, 6.49], "O121": [-2.42, 3.36, 7.85], "O193": [-3.84, -1.21, -8.44], "Zn44": [-3.58, -3.06, -8.78], "O138": [-2.99, -4.8, -8.35], "O74": [-5.45, -3.89, -9.2], "O104": [-3.08, -3.29, -10.87]}}, "higher_forms_without_the_electronic_search": {"HSE06": [{"eV_higher": 0.04, "net_spin_moment_mu_B": 0, "new_bonds_angstrom": {"In25–O264": 2.25, "Zn44–O104": 2.15, "Zn46–O77": 2.08, "Zn46–O128": 2.24, "O107–Ga271": 1.84, "O124–Al144": 1.86, "O134–Al171": 2.07, "Al152–O207": 1.95, "Al162–O239": 1.82, "Al188–O229": 1.81, "Al190–O211": 1.91, "O212–Ga271": 1.84, "O220–Ga271": 2.0, "O251–Ga271": 1.82}, "broken_bonds_angstrom": {"Ga5–O96": 2.8, "In25–O229": 3.44, "Zn44–O264": 2.69, "Zn46–O136": 3.21, "O82–Al176": 2.97, "O89–Al143": 2.83, "O97–Al187": 3.14, "O124–Al152": 3.13, "O124–Al155": 2.84, "Al145–O211": 2.83, "Al162–O207": 2.58, "Al162–O212": 2.82, "Al165–O251": 2.91}}], "r²SCAN": [{"eV_higher": 0.05, "net_spin_moment_mu_B": 0, "new_bonds_angstrom": {"In25–O264": 2.27, "Zn44–O104": 2.19, "Zn46–O77": 2.09, "Zn46–O128": 2.23, "O73–Al191": 2.22, "O82–Al149": 2.27, "O107–Ga271": 1.84, "O124–Al144": 1.86, "O134–Al171": 2.1, "Al152–O207": 1.95, "Al162–O239": 1.82, "Al188–O229": 1.81, "Al190–O211": 1.91, "O212–Ga271": 1.85, "O220–Ga271": 2.01, "O251–Ga271": 1.83}, "broken_bonds_angstrom": {"Ga5–O96": 2.69, "In25–O229": 3.44, "Zn44–O264": 2.59, "Zn46–O136": 3.19, "O82–Al176": 2.99, "O89–Al143": 2.8, "O97–Al187": 3.13, "O124–Al152": 3.13, "O124–Al155": 2.85, "Al145–O211": 2.82, "Al162–O207": 2.58, "Al162–O212": 2.84, "Al165–O251": 2.9}}, {"eV_higher": 0.58, "net_spin_moment_mu_B": 0, "new_bonds_angstrom": {"In25–O264": 2.31, "Zn44–O104": 2.27, "Zn46–O77": 2.11, "Zn46–O128": 2.24, "O73–Al151": 1.94, "O107–Ga271": 1.87, "O134–Al171": 1.85, "O139–Al141": 2.1, "Al188–O229": 1.79, "O212–Ga271": 1.86, "O228–Ga271": 1.87, "O251–Ga271": 1.87}, "broken_bonds_angstrom": {"In25–O229": 3.33, "Zn46–O136": 2.96, "O97–Al187": 2.75, "O107–Al188": 2.77, "O134–Al179": 2.59, "Al151–O233": 2.73, "Al162–O212": 2.65, "Al165–O251": 2.94, "Al171–O228": 2.56, "Al176–O228": 2.77}}, {"eV_higher": 0.8, "net_spin_moment_mu_B": 0, "new_bonds_angstrom": {"In25–O264": 2.29, "Zn44–O104": 2.19, "Zn46–O77": 2.11, "Zn46–O128": 2.26, "O107–Ga271": 1.89, "O134–Al171": 1.93, "Al156–O210": 2.16, "Al188–O229": 1.79, "O212–Ga271": 1.85, "O220–Ga271": 2.12, "O228–Ga271": 2.12, "O251–Ga271": 1.91}, "broken_bonds_angstrom": {"In25–O229": 3.23, "Zn44–O264": 2.54, "Zn46–O136": 2.98, "O97–Al187": 2.77, "O107–Al188": 2.59, "O134–Al179": 2.66, "Al162–O212": 2.86, "Al165–O251": 2.9}}, {"eV_higher": 0.86, "net_spin_moment_mu_B": 0, "new_bonds_angstrom": {"In25–O264": 2.29, "Zn44–O104": 2.19, "O107–Ga271": 1.9, "O134–Al171": 1.92, "Al156–O210": 2.13, "Al188–O229": 1.78, "O212–Ga271": 1.87, "O220–Ga271": 2.14, "O228–Ga271": 2.04, "O251–Ga271": 1.9}, "broken_bonds_angstrom": {"In25–O229": 3.23, "Zn44–O264": 2.53, "O107–Al188": 2.59, "O134–Al179": 2.66, "Al162–O212": 2.78, "Al165–O251": 2.79}}, {"eV_higher": 1.93, "net_spin_moment_mu_B": 0, "new_bonds_angstrom": {"O71–Ga271": 2.13, "O73–Al151": 1.97, "O79–Ga271": 2.03, "O115–Al182": 2.19, "O134–Al171": 1.8, "O139–Al141": 2.12, "O205–Ga271": 1.94, "O228–Ga271": 1.9, "O251–Ga271": 2.02}, "broken_bonds_angstrom": {"O134–Al179": 2.6, "Al151–O233": 2.57, "Al165–O251": 2.8, "Al171–O205": 3.37, "Al171–O228": 2.96, "Al176–O228": 2.91}}, {"eV_higher": 2.11, "net_spin_moment_mu_B": 0, "new_bonds_angstrom": {"O71–Ga271": 2.04, "O79–Ga271": 2.2, "O134–Al171": 1.98, "Al156–O210": 2.11, "Al167–O200": 2.01, "O212–Ga271": 1.88, "O220–Ga271": 1.96, "O251–Ga271": 1.91}, "broken_bonds_angstrom": {"O79–Al174": 2.51, "O134–Al179": 2.55, "Al162–O212": 3.07, "Al165–O251": 2.78, "Al184–O200": 2.8, "Al187–O249": 2.66}}]}}, {"charge": "+2", "formation_energy_eV": {"HSE06": -3.47, "HISS": -4.67, "r²SCAN": -1.8}, "in_HSE06": {"net_spin_moment_mu_B": 1, "atoms": [{"atom": "Ga271", "bonds_angstrom": {"O212": 1.896, "O251": 1.972, "O107": 1.989}, "bond_angles_degrees": [97.0, 97.1, 121.3], "iao_charge": 0.84}, {"atom": "In25", "bonds_angstrom": {"O117": 2.068, "O106": 2.071, "O225": 2.11, "O122": 2.118, "O264": 2.343}, "iao_charge": 1.33, "iao_charge_in_the_clean_stack": 1.31}, {"atom": "O229", "bonds_angstrom": {"Al188": 1.805, "Al171": 1.811, "Al172": 1.894}, "bond_angles_degrees": [95.3, 97.5, 99.5], "iao_charge": -0.9, "iao_charge_in_the_clean_stack": -0.86}, {"atom": "Zn44", "bonds_angstrom": {"O138": 1.901, "O193": 1.903, "O74": 2.123, "O104": 2.236}, "bond_angles_degrees": [85.1, 87.8, 91.6, 101.5, 103.6, 163.3], "iao_charge": 1.51, "iao_charge_in_the_clean_stack": 1.52}, {"atom": "O264", "bonds_angstrom": {"Al178": 1.774, "In14": 2.139, "In25": 2.343}, "bond_angles_degrees": [91.7, 106.2, 110.3], "iao_charge": -0.93, "iao_charge_in_the_clean_stack": -1.0}, {"atom": "Zn46", "bonds_angstrom": {"O65": 1.982, "O114": 2.067, "O77": 2.108, "O92": 2.22}, "bond_angles_degrees": [83.2, 92.9, 101.1, 103.4, 122.9, 140.9], "iao_charge": 1.54, "iao_charge_in_the_clean_stack": 1.54}, {"atom": "O136", "bonds_angstrom": {"Al185": 1.738, "Al143": 1.799, "Zn55": 1.946}, "bond_angles_degrees": [114.6, 118.1, 121.3], "iao_charge": -1.02, "iao_charge_in_the_clean_stack": -1.05}, {"atom": "O89", "bonds_angstrom": {"Al160": 1.749, "Ga5": 1.908, "In9": 2.198}, "bond_angles_degrees": [100.3, 116.4, 136.3], "iao_charge": -0.83, "iao_charge_in_the_clean_stack": -0.82}], "new_bonds_angstrom": {"In25–O264": 2.34, "Zn44–O104": 2.24, "Zn46–O77": 2.11, "O107–Ga271": 1.99, "O134–Al171": 1.97, "Al188–O229": 1.8, "O212–Ga271": 1.9, "O251–Ga271": 1.97}, "broken_bonds_angstrom": {"In25–O229": 3.24, "Zn44–O264": 2.41, "Zn46–O136": 2.93, "O89–Al143": 2.56, "O97–Al187": 2.98, "O107–Al188": 2.68, "O134–Al179": 2.65, "Al162–O212": 2.78, "Al165–O251": 2.78}, "largest_move_of_a_host_atom_angstrom": {"within 5 Å": 0.74, "beyond": 0.72}, "hirshfeld_spins": {"Ga271": 0.48, "O251": 0.1, "O220": 0.09}, "hyperfine_couplings_MHz": [{"atom": "Ga271", "isotope": "Ga-69", "isotropic": 6169.6, "principal_values": [6100.1, 6106.8, 6301.8]}, {"atom": "O251", "isotope": "O-17", "isotropic": -132.2, "principal_values": [-161.7, -117.7, -117.3]}, {"atom": "O107", "isotope": "O-17", "isotropic": -82.6, "principal_values": [-98.2, -74.9, -74.5]}, {"atom": "O220", "isotope": "O-17", "isotropic": -70.0, "principal_values": [-96.9, -56.7, -56.4]}], "localised_orbitals": [{"eV": 1.83, "spin": "up", "filling": 1.0, "share_on_the_near_atoms": 0.91, "largest_shares": {"Ga271": 0.47, "O220": 0.11, "O251": 0.1}}, {"eV": 3.94, "spin": "down", "filling": 0.0, "share_on_the_near_atoms": 0.75, "largest_shares": {"Ga271": 0.38, "O251": 0.08, "O220": 0.07}}], "included_correction_for_periodic_images_eV": 0.21, "near_atoms_angstrom": {"Ga271": [0.36, 0.04, 0.11], "O251": [-0.88, -0.36, 1.6], "O212": [0.46, 1.91, 0.4], "O107": [2.31, -0.34, 0.26], "O228": [1.16, 1.1, -2.0], "O220": [0.28, -1.6, -2.02], "Al159": [-2.61, -0.64, 1.13], "Al156": [0.33, 2.67, -1.31], "Al188": [1.81, -0.6, -2.35], "Al165": [-0.18, 2.29, 1.98], "O71": [-3.1, 0.51, -0.18], "O79": [-1.61, 2.41, -1.32], "O201": [1.36, -2.83, 0.5], "Al167": [0.42, -3.01, -0.96], "O234": [-1.08, -3.08, -0.12], "Al183": [-1.17, -1.11, -2.91], "Al144": [3.32, 0.86, 0.99], "Al171": [0.76, 1.3, -3.92], "O229": [1.55, -0.33, -4.12], "O92": [-1.61, -0.6, 4.48], "O122": [-1.26, -1.93, -4.44], "Al160": [-2.59, 3.51, 3.12], "In9": [-0.81, 1.19, 5.34], "Al185": [-3.74, -2.58, 3.24], "Al143": [-3.42, 0.11, 4.47], "Al172": [3.27, 0.29, -4.6], "O89": [-2.41, 2.46, 4.5], "Al178": [-2.93, -2.31, -4.92], "O136": [-4.0, -1.59, 4.64], "In25": [-0.41, -1.62, -6.35], "O114": [-1.43, -3.81, 5.26], "Zn46": [-1.55, -1.98, 6.21], "O106": [-1.53, 0.06, -6.8], "O225": [0.39, -3.58, -6.4], "O264": [-2.43, -2.79, -6.55], "Ga5": [-3.29, 2.99, 6.11], "O117": [0.85, -1.02, -7.87], "O77": [-0.19, -2.87, 7.56], "Zn55": [-5.47, -2.04, 5.83], "O65": [-3.08, -2.21, 7.46], "In14": [-1.91, -4.87, -6.59], "O193": [-3.84, -1.23, -8.51], "Zn44": [-3.5, -3.09, -8.68], "O138": [-2.91, -4.87, -8.38], "O74": [-5.4, -3.9, -9.18], "O104": [-3.07, -3.26, -10.87]}}, "change of HSE06's formation energy in a cell of twice the area, eV": 0.17, "higher_forms_without_the_electronic_search": {"r²SCAN": [{"eV_higher": 0.21, "net_spin_moment_mu_B": 1, "new_bonds_angstrom": {"O107–Ga271": 1.98, "O134–Al171": 1.96, "Al188–O229": 1.86, "O212–Ga271": 1.91, "O251–Ga271": 1.97}, "broken_bonds_angstrom": {"In25–O229": 2.53, "O107–Al188": 2.74, "O134–Al179": 2.52, "Al162–O212": 2.7, "Al165–O251": 2.56, "Al187–O249": 2.51}}, {"eV_higher": 0.9, "net_spin_moment_mu_B": 1, "new_bonds_angstrom": {"O71–Ga271": 2.07, "O79–Ga271": 1.99, "O134–Al171": 1.98, "O205–Ga271": 1.93}, "broken_bonds_angstrom": {"O134–Al179": 2.69, "Al171–O205": 3.02, "Al176–O228": 2.44, "Al187–O249": 2.51}}, {"eV_higher": 1.05, "net_spin_moment_mu_B": 1, "new_bonds_angstrom": {"O71–Ga271": 2.1, "O79–Ga271": 2.05, "O134–Al171": 2.04, "Al156–O210": 2.18, "O251–Ga271": 1.97}, "broken_bonds_angstrom": {"O79–Al174": 2.49, "O134–Al179": 2.41, "Al165–O251": 2.71, "Al187–O249": 2.63}}]}}, {"charge": "+1", "formation_energy_eV": {"HSE06": -0.54, "HISS": -1.03, "r²SCAN": 0.23}, "in_HSE06": {"net_spin_moment_mu_B": 0, "atoms": [{"atom": "Ga271", "bonds_angstrom": {"O251": 2.044}, "iao_charge": 0.55}, {"atom": "Zn46", "bonds_angstrom": {"O65": 1.964, "O114": 2.018, "O92": 2.148, "O77": 2.173}, "bond_angles_degrees": [83.2, 92.1, 104.8, 107.4, 126.6, 133.4], "iao_charge": 1.54, "iao_charge_in_the_clean_stack": 1.54}, {"atom": "O136", "bonds_angstrom": {"Al185": 1.746, "Al143": 1.813, "Zn55": 1.95}, "bond_angles_degrees": [116.5, 116.8, 119.6], "iao_charge": -1.03, "iao_charge_in_the_clean_stack": -1.05}, {"atom": "O97", "bonds_angstrom": {"Al165": 1.771, "Al170": 1.789, "In9": 2.147}, "bond_angles_degrees": [108.1, 111.2, 132.4], "iao_charge": -0.89, "iao_charge_in_the_clean_stack": -0.86}, {"atom": "Al187", "bonds_angstrom": {"O99": 1.751, "O92": 1.754, "O251": 1.759, "O249": 1.83}, "bond_angles_degrees": [90.3, 101.2, 112.6, 112.8, 116.4, 118.7], "iao_charge": 1.32, "iao_charge_in_the_clean_stack": 1.33}, {"atom": "O107", "bonds_angstrom": {"Al144": 1.72, "Al190": 1.767}, "bond_angles_degrees": [118.5], "iao_charge": -0.86, "iao_charge_in_the_clean_stack": -0.89}, {"atom": "Al188", "bonds_angstrom": {"O228": 1.851, "O220": 1.859, "O200": 1.859, "O221": 1.871, "O229": 1.972}, "iao_charge": 1.28, "iao_charge_in_the_clean_stack": 1.34}, {"atom": "O134", "bonds_angstrom": {"Al149": 1.79, "Al182": 1.83, "Al171": 1.992}, "bond_angles_degrees": [90.4, 115.7, 125.3], "iao_charge": -0.88, "iao_charge_in_the_clean_stack": -0.89}], "new_bonds_angstrom": {"Zn46–O77": 2.17, "O134–Al171": 1.99, "Al188–O229": 1.97, "O251–Ga271": 2.04}, "broken_bonds_angstrom": {"Zn46–O136": 2.79, "O97–Al187": 3.04, "O107–Al188": 2.36, "O134–Al179": 2.49, "Al159–O249": 2.48, "Al165–O251": 2.93}, "largest_move_of_a_host_atom_angstrom": {"within 5 Å": 0.65, "beyond": 0.53}, "localised_orbitals": [{"eV": 1.34, "spin": "both", "filling": 1.0, "share_on_the_near_atoms": 0.91, "largest_shares": {"Ga271": 0.47, "O251": 0.12, "O220": 0.08}}], "included_correction_for_periodic_images_eV": 0.06, "near_atoms_angstrom": {"Ga271": [0.0, 0.0, 0.0], "O251": [-1.03, -0.45, 1.7], "O107": [2.37, -0.4, 0.03], "O212": [0.76, 2.37, 0.42], "O220": [0.29, -1.62, -2.02], "O228": [1.23, 1.17, -2.08], "Al188": [1.81, -0.58, -2.26], "Al159": [-2.71, -0.61, 1.17], "Al165": [-0.13, 2.33, 1.96], "Al156": [0.39, 2.74, -1.33], "O79": [-1.57, 2.42, -1.29], "O71": [-3.17, 0.52, -0.18], "O201": [1.35, -2.89, 0.45], "Al167": [0.38, -3.06, -0.98], "Al183": [-1.18, -1.11, -2.88], "O234": [-1.1, -3.12, -0.11], "Al144": [3.27, 0.78, 0.91], "Al190": [2.88, -2.09, 0.11], "Al187": [-0.87, -1.39, 3.18], "O97": [0.25, 1.42, 3.44], "O200": [2.77, -2.09, -1.77], "O99": [0.68, -2.17, 3.43], "Al171": [0.79, 1.33, -3.92], "O249": [-2.15, -2.56, 2.59], "O221": [3.48, 0.24, -2.5], "O229": [1.47, -0.36, -4.19], "Al170": [2.0, 1.47, 3.79], "O92": [-1.67, -0.66, 4.55], "In9": [-0.8, 1.17, 5.3], "Al185": [-3.82, -2.66, 3.27], "Al143": [-3.49, 0.1, 4.49], "O134": [0.54, 2.01, -5.78], "Al182": [-0.08, 3.6, -5.13], "O136": [-4.04, -1.62, 4.65], "O114": [-1.52, -3.87, 5.3], "Zn46": [-1.75, -2.07, 6.17], "Al149": [1.94, 1.81, -6.88], "O77": [-0.26, -2.83, 7.56], "Zn55": [5.45, -2.04, 5.82], "O65": [-3.18, -2.24, 7.51]}}, "change of HSE06's formation energy in a cell of twice the area, eV": -0.06, "higher_forms_without_the_electronic_search": {"HSE06": [{"eV_higher": 0.11, "net_spin_moment_mu_B": 0, "new_bonds_angstrom": {"O134–Al171": 2.04, "O251–Ga271": 1.99}, "broken_bonds_angstrom": {"O134–Al179": 2.46, "Al165–O251": 2.67, "Al187–O249": 2.63}}], "r²SCAN": [{"eV_higher": 0.13, "net_spin_moment_mu_B": 0, "new_bonds_angstrom": {"O134–Al171": 2.06, "O251–Ga271": 1.98}, "broken_bonds_angstrom": {"O134–Al179": 2.39, "Al165–O251": 2.66, "Al187–O249": 2.63}}, {"eV_higher": 0.16, "net_spin_moment_mu_B": 0, "new_bonds_angstrom": {"O107–Ga271": 2.26, "O134–Al171": 1.99, "Al188–O229": 1.9, "O251–Ga271": 2.12}, "broken_bonds_angstrom": {"O107–Al188": 2.61, "O134–Al179": 2.45, "Al187–O249": 2.48}}]}}], "charges_tried_and_not_held": {"r²SCAN": {"0": "an electron lay in the stack's own empty states, wholly or in part"}}, "agreement_of_the_functionals": {"formation_energies_of_one_sign": "2 of 3"}, "run_times": ["r²SCAN relaxation in our DFT code (270 atoms): 64 s on 16 vCPUs (AMD EPYC).", "search of the defect's forms with the learned potential PET-MAD, 2 runs (271 atoms): 294 to 790 s each on 16 vCPUs (AMD EPYC).", "r²SCAN single point with a search for lower states in our DFT code (270 atoms): 129 s on 16 vCPUs (AMD EPYC).", "r²SCAN rough single points on the proposed forms in our DFT code, 6 runs (271 atoms): 120 to 161 s each on 16 vCPUs (AMD EPYC 9755, Intel Xeon 6975P-C).", "r²SCAN relaxation in our DFT code, 24 runs (270 to 271 atoms): 14 to 29 s each on one H100.", "relaxations with a learned potential, and not DFT, 6 runs (271 atoms): 8 to 29 s each on one shared H100.", "r²SCAN single point with a search for lower states in our DFT code, 4 runs (271 atoms): 12 to 31 s each on one H100.", "HSE06 relaxation in our DFT code, 2 runs (270 to 540 atoms): 25 to 32 s each on one H200.", "HSE06 single point with a search for lower states in our DFT code (270 atoms): 598 s on 32 vCPUs (AMD EPYC).", "HSE06 relaxation in our DFT code, 8 runs (271 to 541 atoms): 18 to 102 s each on one H100.", "HSE06 single point with a search for lower states in our DFT code, 5 runs (271 atoms): 37 to 54 s each on one H100.", "HISS single point with a search for lower states in our DFT code, 3 runs (271 atoms): 52 to 54 s each on one H100.", "HISS single point with a search for lower states in our DFT code (270 atoms): 909 s on 32 vCPUs (Intel Xeon).", "TASK single point with a search for lower states in our DFT code, 3 runs (271 atoms): 13 to 16 s each on one H100.", "TASK single point with a search for lower states in our DFT code (270 atoms): 136 s on 16 vCPUs (AMD EPYC)."]}